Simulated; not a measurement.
{"material": "amorphous SiO₂/largely crystalline HfO₂ with an oxide layer of 75% Nb and 25% Sr", "family": "dipole layers between amorphous silica and largely crystalline hafnia", "design": {"dopant": "Sr", "codopant": "Nb", "share": 75}, "added_cations_1e14_per_cm2": {"Nb": 5.44, "Sr": 1.81}, "method": "Learned potentials made this structure. NEP89 quenched the two films, and PET-MAD relaxed them, and then, with every mass set to 25 u, melted the middle of the stack at 5000 K, held it at 3200 K for 4.5 ps, cooled it to 1400 K in 9 ps and then to 100 K, and relaxed it. r²SCAN at 500 eV (PAW, Γ point, dipole correction) then relaxed it for up to 12 steps, towards 0.12 eV/Å. Atoms tagged 0 stayed where the potentials put them, and those tagged 2 moved as one body. The undoped stacks' and crystalline oxides' values were calculated beforehand in the DFT code, with the same PAW files. A threshold shift is the vacuum step of a blank, which is the same stack with a layer of HfO₂, less this stack's.", "check_against_measurements": "This method missed its check: for six elements, differences between mean shifts were 0.32 V off, where 0.25 was allowed and predicting no change gives 0.44. That supports a large change's direction, and not its size. The other quantities are unchecked. No measured shift was compared for Nb. Measured with Sr alone, in other stacks: the most negative of five caps of unknown dose (Kirsch et al., Applied Physics Letters, 2008), whose shifts were 0.25 to 0.6 V in size (Sivasubramani et al., VLSI Symposium 2007).", "limits": "There is no silicon channel, gate metal or fixed charge, and the layer was put at the interface by hand. The potentials have no explicit long-range electrostatics. PET-MAD's energies favour large dipoles more than r²SCAN's do, so it probably exaggerates differences between layers. The slab's free faces can set its gap. The melt's height is fixed by an assumed volume for each oxide, which the added thickness mostly repeats.", "note": "This is one small glass. Its step scatters from glass to glass by 0.6 to 1.2 V, depending on the layer, so only the mean of many is a prediction. A state's shares are as the DFT code divides it among the atoms, and another division would give other shares.", "zero_of_the_shifts": "The blank only adds HfO₂ to HfO₂, which should shift nothing, yet its vacuum step lies 0.26 ± 0.05 V from that of the stack with no layer, for an unknown cause. So the zero of these shifts is unsure by about that much, and those from the blank were mostly more negative than the measured ones.", "threshold_shift_of_all_cells_V": {"mean": -0.516, "standard_error": 0.071, "cells": 128, "mean_from_the_stack_with_no_layer": -0.252}, "r2SCAN": {"vacuum_step_hafnia_less_silica_eV": -1.298, "slab_gap_eV": 3.797, "highest_filled_state_shares": {"O": 0.96, "Si": 0.0, "Hf": 0.04, "Sr": 0.0, "Nb": 0.0}, "lowest_empty_state_shares": {"O": 0.31, "Si": 0.0, "Hf": 0.04, "Sr": 0.0, "Nb": 0.64}, "threshold_shift_V": -0.295, "largest_force_left_eV_per_angstrom": 0.089, "dopants": {"Nb": {"effective_coordination_number": 4.4, "oxygen_bond_angstrom": 1.915, "share_of_its_oxygens_on_Si": 0.09, "share_of_its_oxygens_on_Hf": 0.43}, "Sr": {"effective_coordination_number": 6.23, "oxygen_bond_angstrom": 2.566, "share_of_its_oxygens_on_Si": 0.09, "share_of_its_oxygens_on_Hf": 0.36}}, "Si_O_Si_bridges": 47, "oxygens_on_one_Si": 2, "O_O_bonds": 0}, "structure_from_the_learned_potentials": {"cell_angstrom": [10.5, 10.5, 30.0], "elements": "O O O Si O Si O Si O O O Si Si O Si O Si O O Si O O O Si Si O O O Si Si O Si O Si O Si O Si O Si O O Si O Si O O O O Si O O O O O O O O O O Si O Si O Si O O O O O Si O O O O O Hf O Hf Hf Hf Hf O O O O Hf O O Hf O O Hf O O Hf O O Hf O O O Hf O O O O Hf O Hf Hf O O O Hf O Hf O Hf O Hf O O Hf O O O O O O O O O O Hf Hf O Hf O Hf O O Hf O O O O O O O O O O O O O Sr Nb O Nb O O Nb Nb O Nb O Nb Sr", "tags": "0001011001011100000101101101110001101010100110110100101011000011010100011111211122112121222222122211211121212212221112121112222121121121221221121111111111111111111111111", "positions_angstrom": [[5.747, 2.725, 7.828], [1.735, 3.892, 5.859], [0.318, 4.396, 8.006], [6.364, 2.982, 9.269], [6.294, 5.914, 7.688], [4.85, 3.546, 11.654], [1.39, 3.882, 10.446], [0.259, 4.372, 6.378], [9.318, 0.576, 5.598], [7.698, 5.58, 12.331], [5.131, 6.697, 5.592], [9.698, 8.684, 11.437], [0.548, 4.955, 9.559], [1.795, 4.311, 13.149], [8.843, 1.992, 6.258], [10.344, 5.91, 5.975], [7.461, 5.685, 8.79], [9.013, 8.357, 6.238], [1.593, 8.544, 7.962], [6.599, 9.008, 11.246], [6.5, 4.325, 5.637], [5.639, 9.02, 9.948], [10.083, 10.029, 12.288], [5.953, 2.95, 6.239], [1.551, 7.94, 9.458], [6.1, 7.714, 12.142], [3.918, 0.04, 8.824], [9.751, 5.282, 10.57], [9.311, 5.738, 12.111], [4.227, 8.956, 9.176], [9.634, 3.344, 5.768], [9.035, 6.769, 6.44], [1.346, 0.962, 8.63], [1.778, 3.271, 11.916], [3.384, 2.911, 11.854], [6.416, 5.857, 6.059], [0.299, 8.559, 10.26], [2.049, 9.017, 6.479], [6.924, 1.716, 10.11], [10.226, 0.905, 8.661], [6.789, 6.355, 10.098], [4.352, 7.884, 7.931], [3.193, 3.701, 6.587], [1.398, 6.33, 9.416], [6.374, 6.181, 11.656], [0.735, 9.336, 5.622], [2.993, 8.384, 10.097], [5.184, 5.117, 12.141], [9.304, 1.963, 7.827], [6.991, 1.461, 11.73], [8.743, 6.346, 8.012], [9.842, 10.011, 7.934], [0.765, 1.993, 12.17], [4.4, 3.028, 5.674], [8.177, 8.838, 10.858], [3.531, 5.275, 7.068], [5.122, 3.613, 10.077], [9.781, 4.829, 13.34], [7.236, 1.981, 5.923], [2.794, 10.474, 6.586], [9.833, 9.723, 6.334], [7.792, 6.409, 5.484], [9.966, 1.086, 11.785], [8.512, 1.665, 12.291], [3.943, 6.858, 6.694], [9.8, 1.026, 10.184], [7.516, 4.09, 9.107], [9.742, 7.305, 12.298], [2.828, 7.73, 5.881], [3.059, 2.506, 7.71], [2.815, 0.906, 7.939], [6.486, 10.438, 12.026], [7.773, 5.303, 18.673], [3.981, 4.902, 18.927], [7.767, 3.183, 14.875], [9.553, 0.874, 16.659], [0.46, 5.573, 24.086], [2.203, 5.375, 20.584], [9.239, 3.921, 19.106], [0.488, 1.216, 20.398], [2.211, 8.238, 22.981], [7.459, 5.574, 24.086], [1.977, 1.102, 16.613], [3.523, 2.302, 18.647], [7.461, 6.826, 22.502], [2.222, 0.124, 20.612], [9.209, 8.237, 22.984], [5.643, 2.667, 20.673], [7.458, 4.102, 22.698], [5.707, 2.986, 22.988], [0.459, 9.353, 22.698], [9.208, 4.426, 24.513], [7.461, 0.322, 24.092], [7.457, 1.576, 22.51], [7.531, 2.726, 18.82], [0.46, 0.321, 24.092], [5.714, 9.675, 24.513], [2.21, 4.424, 24.515], [2.247, 3.913, 19.048], [2.181, 2.693, 20.804], [7.462, 9.355, 22.694], [9.16, 0.2, 20.578], [7.551, 6.518, 20.448], [9.306, 5.38, 20.636], [5.704, 1.618, 24.464], [0.286, 2.991, 15.048], [2.208, 6.866, 24.453], [0.53, 6.473, 20.504], [5.709, 6.869, 24.455], [3.958, 5.574, 24.084], [5.91, 4.213, 18.653], [3.956, 4.101, 22.695], [9.207, 9.673, 24.516], [9.211, 1.616, 24.464], [2.265, 9.101, 19.111], [9.12, 8.014, 20.851], [5.662, 9.158, 19.206], [2.207, 1.614, 24.466], [9.204, 9.237, 19.175], [5.707, 4.428, 24.51], [3.946, 1.273, 20.351], [5.858, 5.432, 20.444], [5.427, 3.087, 17.03], [2.207, 2.984, 22.99], [0.459, 6.826, 22.5], [3.96, 6.826, 22.5], [2.212, 9.672, 24.511], [5.757, 7.95, 20.864], [9.212, 6.867, 24.458], [7.403, 10.38, 18.745], [2.24, 7.931, 20.827], [0.459, 1.574, 22.508], [0.442, 2.568, 18.802], [4.034, 7.792, 18.94], [9.207, 2.986, 22.989], [4.031, 6.434, 20.378], [3.956, 1.575, 22.508], [5.712, 8.238, 22.981], [0.47, 10.274, 18.864], [3.962, 0.321, 24.091], [3.964, 9.354, 22.697], [9.226, 2.706, 20.809], [7.38, 1.363, 20.351], [0.459, 4.101, 22.698], [0.523, 5.346, 18.609], [7.409, 7.835, 18.894], [8.076, 5.834, 15.561], [1.852, 8.047, 17.154], [6.49, 8.413, 16.539], [2.068, 3.753, 16.965], [3.971, 10.267, 18.82], [0.591, 5.696, 15.716], [4.817, 0.638, 16.141], [3.395, 5.704, 15.08], [5.962, 2.573, 12.382], [9.449, 3.715, 17.037], [7.159, 1.234, 16.527], [0.483, 6.881, 17.202], [5.701, 0.129, 20.62], [0.358, 2.081, 16.734], [3.559, 3.011, 14.983], [0.381, 7.842, 19.098], [7.322, 6.94, 17.017], [2.167, 4.466, 15.06], [9.326, 7.778, 17.125], [3.763, 1.969, 16.605], [5.866, 5.755, 17.195], [9.169, 4.265, 15.123], [5.615, 4.601, 15.005]]}, "structure_after_r2SCAN": {"cell_angstrom": [10.5, 10.5, 30.0], "elements": "O O O Si O Si O Si O O O Si Si O Si O Si O O Si O O O Si Si O O O Si Si O Si O Si O Si O Si O Si O O Si O Si O O O O Si O O O O O O O O O O Si O Si O Si O O O O O Si O O O O O Hf O Hf Hf Hf Hf O O O O Hf O O Hf O O Hf O O Hf O O Hf O O O Hf O O O O Hf O Hf Hf O O O Hf O Hf O Hf O Hf O O Hf O O O O O O O O O O Hf Hf O Hf O Hf O O Hf O O O O O O O O O O O O O Sr Nb O Nb O O Nb Nb O Nb O Nb Sr", "tags": "0001011001011100000101101101110001101010100110110100101011000011010100011111211122112121222222122211211121212212221112121112222121121121221221121111111111111111111111111", "positions_angstrom": [[5.747, 2.725, 7.828], [1.735, 3.892, 5.859], [0.318, 4.396, 8.006], [6.359, 2.994, 9.266], [6.294, 5.914, 7.688], [4.855, 3.56, 11.639], [1.374, 3.924, 10.432], [0.259, 4.372, 6.378], [9.318, 0.576, 5.598], [7.732, 5.608, 12.339], [5.131, 6.697, 5.592], [9.716, 8.735, 11.425], [0.54, 4.988, 9.537], [1.973, 4.39, 13.066], [8.843, 1.992, 6.258], [10.344, 5.91, 5.975], [7.461, 5.685, 8.79], [9.013, 8.357, 6.238], [1.593, 8.544, 7.962], [6.62, 9.033, 11.228], [6.5, 4.325, 5.637], [5.659, 9.029, 9.931], [10.09, 10.073, 12.295], [5.953, 2.95, 6.239], [1.565, 7.962, 9.464], [6.14, 7.736, 12.131], [3.918, 0.04, 8.824], [9.715, 5.342, 10.488], [9.342, 5.779, 12.046], [4.238, 8.961, 9.172], [9.634, 3.344, 5.768], [9.035, 6.769, 6.44], [1.346, 0.962, 8.63], [1.812, 3.309, 11.88], [3.4, 2.882, 11.767], [6.416, 5.857, 6.059], [0.332, 8.62, 10.262], [2.049, 9.017, 6.479], [6.913, 1.716, 10.086], [10.226, 0.905, 8.661], [6.814, 6.37, 10.095], [4.352, 7.884, 7.931], [3.193, 3.701, 6.587], [1.397, 6.358, 9.41], [6.403, 6.202, 11.649], [0.735, 9.336, 5.622], [3.012, 8.383, 10.096], [5.22, 5.13, 12.127], [9.304, 1.963, 7.827], [6.999, 1.477, 11.703], [8.743, 6.346, 8.012], [9.842, 10.011, 7.934], [0.772, 2.05, 12.15], [4.4, 3.028, 5.674], [8.198, 8.885, 10.833], [3.531, 5.275, 7.068], [5.131, 3.652, 10.064], [9.951, 4.831, 13.168], [7.236, 1.981, 5.923], [2.794, 10.474, 6.586], [9.833, 9.723, 6.334], [7.792, 6.409, 5.484], [9.982, 1.127, 11.778], [8.517, 1.694, 12.261], [3.943, 6.858, 6.694], [9.807, 1.038, 10.181], [7.516, 4.09, 9.107], [9.75, 7.345, 12.263], [2.828, 7.73, 5.881], [3.059, 2.506, 7.71], [2.815, 0.906, 7.939], [6.493, 10.459, 12.012], [8.154, 5.393, 18.503], [4.344, 4.994, 18.763], [8.083, 3.232, 14.773], [9.927, 0.908, 16.494], [0.828, 5.619, 23.922], [2.562, 5.44, 20.426], [9.597, 3.99, 18.956], [0.86, 1.277, 20.241], [2.579, 8.283, 22.818], [7.827, 5.62, 23.922], [2.355, 1.184, 16.489], [3.918, 2.394, 18.488], [7.828, 6.872, 22.339], [2.594, 0.182, 20.446], [9.577, 8.283, 22.821], [6.005, 2.724, 20.543], [7.826, 4.148, 22.535], [6.074, 3.032, 22.825], [0.826, 9.398, 22.535], [9.576, 4.472, 24.35], [7.829, 0.367, 23.928], [7.825, 1.621, 22.347], [7.87, 2.816, 18.679], [0.827, 0.366, 23.929], [6.082, 9.72, 24.35], [2.577, 4.47, 24.352], [2.624, 3.986, 18.903], [2.55, 2.749, 20.642], [7.83, 9.401, 22.531], [9.531, 0.254, 20.425], [7.926, 6.594, 20.278], [9.673, 5.443, 20.483], [6.072, 1.664, 24.301], [0.632, 3.044, 14.93], [2.576, 6.912, 24.29], [0.891, 6.546, 20.336], [6.077, 6.915, 24.292], [4.326, 5.619, 23.921], [6.278, 4.323, 18.477], [4.324, 4.146, 22.532], [9.575, 9.718, 24.353], [9.579, 1.662, 24.301], [2.643, 9.175, 18.95], [9.489, 8.071, 20.678], [6.03, 9.24, 19.077], [2.575, 1.66, 24.303], [9.573, 9.322, 19.018], [6.075, 4.474, 24.347], [4.318, 1.344, 20.192], [6.232, 5.508, 20.267], [5.782, 3.209, 16.845], [2.575, 3.029, 22.827], [0.827, 6.871, 22.337], [4.328, 6.872, 22.337], [2.58, 9.717, 24.348], [6.13, 8.01, 20.706], [9.58, 6.913, 24.294], [7.771, 10.472, 18.591], [2.606, 7.99, 20.656], [0.827, 1.619, 22.345], [0.814, 2.638, 18.649], [4.411, 7.873, 18.79], [9.575, 3.031, 22.826], [4.394, 6.502, 20.218], [4.324, 1.62, 22.345], [6.08, 8.283, 22.818], [0.836, 10.358, 18.698], [4.329, 0.367, 23.928], [4.332, 9.399, 22.534], [9.596, 2.755, 20.642], [7.747, 1.433, 20.199], [0.827, 4.146, 22.535], [0.887, 5.421, 18.446], [7.758, 7.928, 18.718], [8.443, 5.883, 15.414], [2.235, 8.107, 16.994], [6.93, 8.507, 16.27], [2.436, 3.837, 16.822], [4.348, 10.348, 18.669], [0.897, 5.746, 15.566], [5.192, 0.746, 15.992], [3.715, 5.802, 14.918], [5.986, 2.597, 12.355], [9.788, 3.743, 16.907], [7.534, 1.33, 16.396], [0.858, 6.956, 17.046], [6.075, 0.193, 20.476], [0.719, 2.117, 16.607], [3.893, 3.102, 14.81], [0.744, 7.925, 18.929], [7.697, 7.041, 16.835], [2.49, 4.559, 14.939], [9.697, 7.818, 16.965], [4.129, 2.072, 16.434], [6.224, 5.873, 17.043], [9.499, 4.3, 15.008], [5.96, 4.7, 14.852]]}, "run_times": ["melt and quench of 2 cells with the learned potential PET-MAD, 64 runs (169 atoms): 2,205 to 4,944 s each on 4 vCPUs (AMD EPYC, Intel Xeon).", "r²SCAN relaxation, 128 runs (169 atoms): 111 to 1,099 s each on 16 vCPUs (AMD EPYC, Intel Xeon).", "HSE06 single point, 4 runs (169 atoms): 455 to 618 s each on 16 vCPUs (AMD EPYC)."]}